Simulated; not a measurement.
{"step": "SiBrI* → SiI* + Br*", "face": "C54-TiSi₂(111)", "about": "Part of a network of reactions for the thermal atomic layer deposition of TiSi2 on itself. The slab was cut from the crystal at rev-vdW-DF2's lattice (a = 4.805, b = 8.267, c = 8.541 Å), and is 6.9 Å thick, with its lowest 42% of atoms held and Si outermost. In rev-vdW-DF2 it had the lowest surface energy of 26 endings of 9 low-index faces that aren't polar, each in its smallest cell, at chemical potentials midway between those of the film's equilibria with its two neighbouring solids. In rev-vdW-DF2's tests of this slab with Cl, CO and an adatom, a finer k-mesh than the energies' moved an energy of adsorption by up to 0.01 eV (1.1%), a wider cell (where the site was the same) by 0.006 eV (0.5%), and more held layers by 0.04 eV (3.5%), where the percentages are of those energies' mean size. The film is taken to be this form of the crystal, though it may grow in another, or be amorphous.", "method": "Plane-wave PAW DFT in our DFT code. rev-vdW-DF2 made the structures and vibrations, from starts that learned potentials proposed, and r²SCAN+rVV10, optB88-vdW and RPBE are single points on those structures. optB88-vdW is close kin to rev-vdW-DF2, so their agreement shows little, and RPBE has no dispersion, so it binds large fragments too weakly. A star marks what is adsorbed. Each fragment is alone in its cell on a clean face, where a film that grows is crowded and rough. Energies are electronic, with no zero-point energy unless they say so. The slab is Ti24Si48, with its lowest 30 atoms held, in a cell of 1.36 nm² by 22.5 Å, with a dipole correction. Its k-mesh is 2×2 shifted for structures and 3×3 for energies, which are extrapolated from a Gaussian smearing of 0.2 eV. Each energy had a search for lower electronic states. rev-vdW-DF2's also tested for a magnet, and the other methods have spin only where it found one. Wavenumbers are with the slab held still, so by the reduced mass the stretch of a bond to one of its atoms is too low, by up to about half where that atom is much the lighter. Reactants and products are each at their lowest found, and apart, from runs that aren't among those timed here. Atoms count as bonded within 1.22 times the sum of their covalent radii plus 0.1 Å, and hollows of different stacking aren't told apart.", "search": "The learned potential PET-MAD began 18 scans and 40 guesses with the bonds half made, and refined the lowest, which it also tried at 24 other places. Another learned potential climbed from 32 copies of the lowest tops. DFT tried 4 of the lowest paths, and a lower one may exist. Moves between sites and conformers are taken to be faster than the step. One calculator jumped between all these structures, which is the likely cause of any warning on its trajectory's energy.", "known_errors": ["Against 15 barriers of small molecules on Ru, Rh, Ir and NiAl, derived from measurements (three are those of functionals that match molecular beams, one of them RPBE), the mean absolute error was 0.41 eV (46% of the mean size) in rev-vdW-DF2, 0.50 (55%) in r²SCAN+rVV10, 0.35 (39%) in optB88-vdW and 0.16 (18%) in RPBE. On average rev-vdW-DF2 put the 7 from the gas 0.56 eV (77%) too low, the 5 splittings on the surface 0.29 eV (31%) too low and the 3 recombinations 0.28 eV (22%) too high. In rev-vdW-DF2, 29 differences between them of over 0.2 eV (0.87 on average) were 58% off, and 86% had the right sign. So rev-vdW-DF2 missed our pass mark (0.2 eV and 25%, with differences under 50% off and 85% right in sign). RPBE met it. Trends between faces are barely tested. No measured case had a halogen, a precursor or a large ligand, or was on Mo or a silicide.", "A random 162 steps were searched again on PET-MAD alone, about three times as hard and from another seed. In rev-vdW-DF2 its top was over 0.1 eV lower (about 14% of a typical barrier) in 24, and that much higher in 11. Only 10 of the lower ones were converged saddles that lead to the products, and those were at most 0.5 eV lower.", "As a test of the program alone, VASP made r²SCAN+rVV10 single points on the same structures for 1099 steps of smaller fragments without spin. Its barriers differed from our DFT code's by a mean 0.004 eV (0.6% of their mean size), and by at most 0.03."], "outcome": "The top is a saddle that was converged on DFT's forces, with a negative curvature along its mode. DFT relaxations from its two sides gave the structures before and after it. Those could stop at 0.05 eV/Å, so either may be a shelf and no true minimum.", "top_above_the_reactants_eV": {"rev-vdW-DF2": 0.41, "r²SCAN+rVV10": 0.53, "optB88-vdW": 0.46, "RPBE": 0.64, "range": "0.23 eV, 45% of their mean size (0.12 eV without RPBE)"}, "reaction_energy_eV": {"rev-vdW-DF2": -0.03, "r²SCAN+rVV10": 0.01, "optB88-vdW": 0.07, "RPBE": 0.05, "range": "0.10 eV, of values near zero (0.10 eV without RPBE)", "signs": "too near zero to tell"}, "rates": {"about": "By transition-state theory, at kT/h over the highest in free energy of the top and the two sides, with no tunnelling, diffusion or count of equivalent paths. Where two fragments meet, a constant is per site, and is to be multiplied by both coverages. The adsorbate's atoms vibrate harmonically on a rigid slab, with imaginary modes and those under 50 cm⁻¹ raised to that, which understates the entropy of what is loosely bound.", "°C": [200, 300, 400], "forward": {"rev-vdW-DF2_zero_point_change_to_the_top_eV": -0.01, "rev-vdW-DF2_prefactor_over_the_top_at_300_°C_per_s": "2.2e+12", "log10_rate_constant_per_s": {"rev-vdW-DF2": [8.1, 8.8, 9.4], "r²SCAN+rVV10": [6.9, 7.8, 8.5], "optB88-vdW": [7.5, 8.4, 9.0], "RPBE": [5.7, 6.8, 7.7], "range": [2.4, 2.0, 1.7], "range_without_RPBE": [1.2, 1.0, 0.9]}}, "backward": {"rev-vdW-DF2_zero_point_change_to_the_top_eV": -0.01, "rev-vdW-DF2_prefactor_over_the_top_at_300_°C_per_s": "2.3e+12", "log10_rate_constant_per_s": {"rev-vdW-DF2": [7.8, 8.6, 9.1], "r²SCAN+rVV10": [7.0, 7.9, 8.6], "optB88-vdW": [8.3, 9.0, 9.5], "RPBE": [6.2, 7.3, 8.0], "range": [2.1, 1.7, 1.5], "range_without_RPBE": [1.3, 1.1, 0.9]}}}, "in_rev-vdW-DF2": {"apart": {"SiBrI*": "Si to 2 Si and 1 Ti", "Br*": "Br to 1 Si and 1 Ti", "SiI*": "Si to 3 Si and 2 Ti"}, "along_the_path": {"before": {"eV_against_the_top_on_the_structures_mesh": 0.0, "parting_Br1–Si2_Å": 2.5, "bonded": "Br to 1 Ti; Si to 2 Si and 1 Ti"}, "top": {"eV_against_the_top_on_the_structures_mesh": 0.0, "parting_Br1–Si2_Å": 2.55, "bonded": "Br to 1 Ti; Si to 2 Si and 1 Ti"}, "after": {"eV_against_the_top_on_the_structures_mesh": -0.4, "parting_Br1–Si2_Å": 3.79, "bonded": "Br to 1 Si and 1 Ti; Si to 2 Si and 3 Ti"}}, "at_the_top": {"bonds_to_the_slab_Å": {"Br1–Ti(s)": [2.77], "Si2–Si(s)": [2.43, 2.83], "Si2–Ti(s)": [2.52]}, "own_bonds_Å": {"Br1–Si2": 2.55, "Si2–I3": 2.52}, "bader_charge_e": -0.51, "bader_charges_e": {"Br1": -0.55, "Si2": 0.45, "I3": -0.41}, "work_function_eV": {"clean": 4.68, "with_it": 4.86}, "d_band_centre_of_the_bonded_atoms_when_clean_eV": 1.08, "largest_move_of_a_slab_atom_Å": 0.74, "wavenumbers_cm-1": "24 37 54 67 87 105 161 220 354", "structure_Å": "Br1 0.00 0.00 1.76; Si2 1.82 1.43 0.68; I3 3.06 2.00 2.80; Ti(s) -0.77 0.25 -0.89; Ti(s) 2.25 0.95 -1.76; Si(s) 4.04 2.55 -0.65; Si(s) 0.10 3.05 0.14"}}, "doubts": ["Some of these results are doubtful; see the notes after them."], "notes_on_the_results": {"doubts": ["On a rigid slab the saddle has no imaginary mode, so its lowest one is left out of the rates."]}, "run_times": ["a search for a fragment's poses with the learned potential PET-MAD (75 atoms): 261 s on 16 vCPUs (AMD EPYC).", "a search for a step's saddles with the learned potential PET-MAD (75 atoms): 315 s on 16 vCPUs (AMD EPYC).", "rev-vdW-DF2 search for a saddle and its ends in our DFT code, with the learned potential PET-MAD choosing the steps, 2 runs (75 atoms): 814 to 872 s each on 16 vCPUs (AMD EPYC, Intel Xeon).", "rev-vdW-DF2 relaxation of a slab in our DFT code (72 atoms): 25 s on 16 vCPUs (AMD EPYC).", "rev-vdW-DF2 single point on a slab in our DFT code, with a search for lower electronic states, 3 runs (72 to 75 atoms): 15 to 291 s each on 16 vCPUs (AMD EPYC).", "r²SCAN+rVV10 single point on a slab in our DFT code, with a search for lower electronic states, 2 runs (72 to 75 atoms): 68 to 123 s each on 16 vCPUs (AMD EPYC).", "optB88-vdW single point on a slab in our DFT code, with a search for lower electronic states, 2 runs (72 to 75 atoms): 23 to 40 s each on 16 vCPUs (AMD EPYC).", "RPBE single point on a slab in our DFT code, with a search for lower electronic states, 2 runs (72 to 75 atoms): 31 to 180 s each on 16 vCPUs (AMD EPYC, Intel Xeon).", "searches for saddles and their ends with a learned potential, and not DFT (75 atoms): 21 s on one shared H100.", "rev-vdW-DF2 force constants of an adsorbate by finite differences in our DFT code (75 atoms): 454 s on 16 vCPUs (Intel Xeon)."]}